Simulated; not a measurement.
{"formula": "Cs3InSb2", "space_group": "Ibam", "property": "spin–orbit splittings at the band edges", "method": {"name": "r²SCAN with spin–orbit coupling", "program": "dft", "known_error": "In our tests on 11 semiconductors with no atom heavier than tellurium, r²SCAN's split-off energies were typically 5% under the measured ones (in Carrier and Wei, arXiv:cond-mat/0403409), while its gaps are usually too narrow, and its spin splittings have had only one test against measurement (Sakano et al., arXiv:1205.3005)."}, "notes": ["The bands, and so the gap, were made self-consistent with spin–orbit coupling, with no atom moved.", "The crystal has an inversion, which with time reversal keeps every level twofold, so no band's spins are split.", "Coordinates of k are in the reciprocal axes of the conventional cell.", "The remaining notes are on the crystal's structure and ground state.", "Without spin–orbit coupling, a narrow gap in r²SCAN+rVV10 of a compound of Sb, Te, Hg or Tl can be too wide as well as too narrow."], "structure": {"cell": {"a": 8.871, "b": 16.301, "c": 7.633}, "sites": [["Cs", "4a", 0, 0, 0.25], ["Cs", "8j", 0.2215, 0.3293, 0], ["In", "4b", 0.5, 0, 0.25], ["Sb", "8j", 0.1782, 0.5955, 0]], "relaxed_in": "r²SCAN+rVV10", "starting_structure": "a calculated one from the Open Quantum Materials Database"}, "values": {"r²SCAN_gap_without_the_coupling_eV": 1.01, "r²SCAN_gap_with_the_coupling_eV": 0.98, "valence_top_at": "near k = (0.01, 0.57, 0)", "conduction_bottom_at": "Γ", "valence_spin_splitting_meV": 0, "valence_spin_splitting_coefficient_α_eV_Å": 0, "conduction_spin_splitting_meV": 0, "conduction_spin_splitting_coefficient_α_eV_Å": 0}, "ground_state": {"method": "r²SCAN+rVV10", "program": "dft", "energy_above_hull_meV_per_atom": 0, "magnetic_order": "none"}, "notes_on_the_results": {"notes": ["Without the coupling, neither edge is a threefold level that lies clear of the other bands, so no split-off energy is given."]}, "run_times": {"this_property": ["r²SCAN single point, 2 runs (12 atoms): 12 s (16 k-points) and 21 s (75 k-points) on 4 vCPUs (Intel Xeon).", "r²SCAN single point with band energies (12 atoms, 16 k-points, bands at 47 k-points): 12 s on 16 vCPUs (Intel Xeon).", "r²SCAN single point with band energies (12 atoms, 16 k-points, bands at 11 k-points): 21 s on 4 vCPUs (Intel Xeon).", "r²SCAN+SOC single point with band energies (12 atoms, 16 k-points, with a search for the band edges over many further k-points): 37 s on 16 vCPUs (Intel Xeon).", "Together these used 17 vCPU-minutes."]}}